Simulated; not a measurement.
{"series": "dissociative adsorption, as the crystal changes (reaction: SiH₃CH₃(g) → SiH₂CH₃* + H*; face: (001)-2×1; cover of the other sites: Cl; site: the two atoms of one dimer)", "what_changes": "the crystal", "about": "These values are gathered from the members' own records, and the series may have further members that aren't given here. A pair of members is compared in the methods that have both. The methods disagree on it if two put it in opposite orders, each by more than any stated margin, and it's otherwise too close to tell if one is within that margin. Signs are counted likewise. A percentage is null where the mean size is within the margin. Agreement between methods doesn't show that they're right.", "quantities": [{"quantity": "the barrier from the lowest earlier minimum on the surface to the saddle, in eV", "methods_and_checks": ["Plane-wave PAW DFT on slabs in the DFT code, with no zero-point terms. A learned potential proposed the structures, r²SCAN+rVV10 converged them, and any other method is a single point on those. This sort of step missed our check against measurements. Against 3 measured activation energies of hydrides' and HCl's sticking on Si(001) and Ge(001), with zero-point terms added and the lowest of our mechanisms for each, r²SCAN+rVV10 was off by 0.33 eV on average (98% of their mean size), and too low in each. On the same structures the error was 0.26 eV (77%) in HSE06-D3(BJ), 0.21 eV (62%) in rev-vdW-DF2, 0.19 eV (57%) in RPBE. An apparent activation energy of sticking is only a rough measure of the saddle's energy from the gas. RPBE has no dispersion term, so can put a state that dispersion binds, as it does a large adsorbed molecule, far too high. The methods' agreement is therefore also counted without it. A value “on a cluster” is a hybrid's on the slab, corrected to the named method on a cluster that is cut from it, and so isn't independent of that hybrid's."], "members": [{"member": "Ge, at the two atoms of one dimer (bare Ge and bare Ge)", "r²SCAN+rVV10": 0.77, "HSE06-D3(BJ)": 0.82, "rev-vdW-DF2": 0.87, "RPBE": 0.6, "ωB97M-V on a cluster": 0.97}, {"member": "Si, at the two atoms of one dimer (bare Si and bare Si)", "r²SCAN+rVV10": 0.3, "CCSD(T) on a cluster": 0.4, "HSE06-D3(BJ)": 0.31, "rev-vdW-DF2": 0.34, "RPBE": 0.31, "ωB97M-V on a cluster": 0.42}], "agreement": {"margin": 0.03, "all methods but RPBE and ωB97M-V on a cluster and CCSD(T) on a cluster": {"on_each_member's_sign": {"agree": 2, "disagree": 0}, "on_each_pair's_order": {"agree": 1, "disagree": 0}}, "all methods": {"on_each_member's_sign": {"agree": 2, "disagree": 0}, "on_each_pair's_order": {"agree": 1, "disagree": 0}}, "HSE06-D3(BJ) against r²SCAN+rVV10": {"on_each_member's_sign": {"agree": 2, "disagree": 0}, "on_each_pair's_order": {"agree": 1, "disagree": 0}, "mean_difference": 0.03, "mean_absolute_difference_as_percent_of_the_mean_size": 5.6, "mean_absolute_difference_in_changes_between_members_as_percent_of_their_mean_size": 8.5}, "rev-vdW-DF2 against r²SCAN+rVV10": {"on_each_member's_sign": {"agree": 2, "disagree": 0}, "on_each_pair's_order": {"agree": 1, "disagree": 0}, "mean_difference": 0.07, "mean_absolute_difference_as_percent_of_the_mean_size": 13.1, "mean_absolute_difference_in_changes_between_members_as_percent_of_their_mean_size": 12.8}, "RPBE against r²SCAN+rVV10": {"on_each_member's_sign": {"agree": 2, "disagree": 0}, "on_each_pair's_order": {"agree": 1, "disagree": 0}, "mean_difference": -0.08, "mean_absolute_difference_as_percent_of_the_mean_size": 16.8, "mean_absolute_difference_in_changes_between_members_as_percent_of_their_mean_size": 38.3}, "ωB97M-V on a cluster against r²SCAN+rVV10": {"on_each_member's_sign": {"agree": 2, "disagree": 0}, "on_each_pair's_order": {"agree": 1, "disagree": 0}, "mean_difference": 0.16, "mean_absolute_difference_as_percent_of_the_mean_size": 29.9, "mean_absolute_difference_in_changes_between_members_as_percent_of_their_mean_size": 17.0}}}, {"quantity": "the largest rise on the whole way from the reactants to the products, any desorption included, in eV", "methods_and_checks": ["Plane-wave PAW DFT on slabs in the DFT code, with no zero-point terms. A learned potential proposed the structures, r²SCAN+rVV10 converged them, and any other method is a single point on those. This sort of step missed our check against measurements. Against 3 measured activation energies of hydrides' and HCl's sticking on Si(001) and Ge(001), with zero-point terms added and the lowest of our mechanisms for each, r²SCAN+rVV10 was off by 0.33 eV on average (98% of their mean size), and too low in each. On the same structures the error was 0.26 eV (77%) in HSE06-D3(BJ), 0.21 eV (62%) in rev-vdW-DF2, 0.19 eV (57%) in RPBE. An apparent activation energy of sticking is only a rough measure of the saddle's energy from the gas. RPBE has no dispersion term, so can put a state that dispersion binds, as it does a large adsorbed molecule, far too high. The methods' agreement is therefore also counted without it. A value “on a cluster” is a hybrid's on the slab, corrected to the named method on a cluster that is cut from it, and so isn't independent of that hybrid's."], "members": [{"member": "Ge, at the two atoms of one dimer (bare Ge and bare Ge)", "r²SCAN+rVV10": 0.77, "HSE06-D3(BJ)": 0.82, "rev-vdW-DF2": 0.87, "RPBE": 0.6, "ωB97M-V on a cluster": 0.97}, {"member": "Si, at the two atoms of one dimer (bare Si and bare Si)", "r²SCAN+rVV10": 0.3, "CCSD(T) on a cluster": 0.4, "HSE06-D3(BJ)": 0.31, "rev-vdW-DF2": 0.34, "RPBE": 0.31, "ωB97M-V on a cluster": 0.42}], "agreement": {"margin": 0.03, "all methods but RPBE and ωB97M-V on a cluster and CCSD(T) on a cluster": {"on_each_member's_sign": {"agree": 2, "disagree": 0}, "on_each_pair's_order": {"agree": 1, "disagree": 0}}, "all methods": {"on_each_member's_sign": {"agree": 2, "disagree": 0}, "on_each_pair's_order": {"agree": 1, "disagree": 0}}, "HSE06-D3(BJ) against r²SCAN+rVV10": {"on_each_member's_sign": {"agree": 2, "disagree": 0}, "on_each_pair's_order": {"agree": 1, "disagree": 0}, "mean_difference": 0.03, "mean_absolute_difference_as_percent_of_the_mean_size": 5.6, "mean_absolute_difference_in_changes_between_members_as_percent_of_their_mean_size": 8.5}, "rev-vdW-DF2 against r²SCAN+rVV10": {"on_each_member's_sign": {"agree": 2, "disagree": 0}, "on_each_pair's_order": {"agree": 1, "disagree": 0}, "mean_difference": 0.07, "mean_absolute_difference_as_percent_of_the_mean_size": 13.1, "mean_absolute_difference_in_changes_between_members_as_percent_of_their_mean_size": 12.8}, "RPBE against r²SCAN+rVV10": {"on_each_member's_sign": {"agree": 2, "disagree": 0}, "on_each_pair's_order": {"agree": 1, "disagree": 0}, "mean_difference": -0.08, "mean_absolute_difference_as_percent_of_the_mean_size": 16.8, "mean_absolute_difference_in_changes_between_members_as_percent_of_their_mean_size": 38.3}, "ωB97M-V on a cluster against r²SCAN+rVV10": {"on_each_member's_sign": {"agree": 2, "disagree": 0}, "on_each_pair's_order": {"agree": 1, "disagree": 0}, "mean_difference": 0.16, "mean_absolute_difference_as_percent_of_the_mean_size": 29.9, "mean_absolute_difference_in_changes_between_members_as_percent_of_their_mean_size": 17.0}}}, {"quantity": "the saddle's energy from the gas, in eV", "methods_and_checks": ["Plane-wave PAW DFT on slabs in the DFT code, with no zero-point terms. A learned potential proposed the structures, r²SCAN+rVV10 converged them, and any other method is a single point on those. This sort of step missed our check against measurements. Against 3 measured activation energies of hydrides' and HCl's sticking on Si(001) and Ge(001), with zero-point terms added and the lowest of our mechanisms for each, r²SCAN+rVV10 was off by 0.33 eV on average (98% of their mean size), and too low in each. On the same structures the error was 0.26 eV (77%) in HSE06-D3(BJ), 0.21 eV (62%) in rev-vdW-DF2, 0.19 eV (57%) in RPBE. An apparent activation energy of sticking is only a rough measure of the saddle's energy from the gas. RPBE has no dispersion term, so can put a state that dispersion binds, as it does a large adsorbed molecule, far too high. The methods' agreement is therefore also counted without it. A value “on a cluster” is a hybrid's on the slab, corrected to the named method on a cluster that is cut from it, and so isn't independent of that hybrid's."], "members": [{"member": "Ge, at the two atoms of one dimer (bare Ge and bare Ge)", "r²SCAN+rVV10": -0.18, "HSE06-D3(BJ)": -0.23, "rev-vdW-DF2": 0.05, "RPBE": 0.63, "ωB97M-V on a cluster": -0.03}, {"member": "Si, at the two atoms of one dimer (bare Si and bare Si)", "r²SCAN+rVV10": -0.48, "CCSD(T) on a cluster": -0.34, "HSE06-D3(BJ)": -0.6, "rev-vdW-DF2": -0.39, "RPBE": 0.18, "ωB97M-V on a cluster": -0.43}], "agreement": {"margin": 0.03, "all methods but RPBE and ωB97M-V on a cluster and CCSD(T) on a cluster": {"on_each_member's_sign": {"agree": 1, "disagree": 1}, "on_each_pair's_order": {"agree": 1, "disagree": 0}}, "all methods": {"on_each_member's_sign": {"agree": 0, "disagree": 2}, "on_each_pair's_order": {"agree": 1, "disagree": 0}}, "HSE06-D3(BJ) against r²SCAN+rVV10": {"on_each_member's_sign": {"agree": 2, "disagree": 0}, "on_each_pair's_order": {"agree": 1, "disagree": 0}, "mean_difference": -0.085, "mean_absolute_difference_as_percent_of_the_mean_size": 25.8, "mean_absolute_difference_in_changes_between_members_as_percent_of_their_mean_size": 23.3}, "rev-vdW-DF2 against r²SCAN+rVV10": {"on_each_member's_sign": {"agree": 1, "disagree": 1}, "on_each_pair's_order": {"agree": 1, "disagree": 0}, "mean_difference": 0.16, "mean_absolute_difference_as_percent_of_the_mean_size": 48.5, "mean_absolute_difference_in_changes_between_members_as_percent_of_their_mean_size": 46.7}, "RPBE against r²SCAN+rVV10": {"on_each_member's_sign": {"agree": 0, "disagree": 2}, "on_each_pair's_order": {"agree": 1, "disagree": 0}, "mean_difference": 0.735, "mean_absolute_difference_as_percent_of_the_mean_size": 222.7, "mean_absolute_difference_in_changes_between_members_as_percent_of_their_mean_size": 50.0}, "ωB97M-V on a cluster against r²SCAN+rVV10": {"on_each_member's_sign": {"agree": 1, "disagree": 0, "too_close_to_tell": 1}, "on_each_pair's_order": {"agree": 1, "disagree": 0}, "mean_difference": 0.1, "mean_absolute_difference_as_percent_of_the_mean_size": 30.3, "mean_absolute_difference_in_changes_between_members_as_percent_of_their_mean_size": 33.3}}}, {"quantity": "the adsorption energy, in eV", "methods_and_checks": ["Plane-wave PAW DFT on slabs in the DFT code, with no zero-point terms. A learned potential proposed the structures, r²SCAN+rVV10 converged them, and any other method is a single point on those. This sort of step missed our check against measurements. Against 3 measured activation energies of hydrides' and HCl's sticking on Si(001) and Ge(001), with zero-point terms added and the lowest of our mechanisms for each, r²SCAN+rVV10 was off by 0.33 eV on average (98% of their mean size), and too low in each. On the same structures the error was 0.26 eV (77%) in HSE06-D3(BJ), 0.21 eV (62%) in rev-vdW-DF2, 0.19 eV (57%) in RPBE. An apparent activation energy of sticking is only a rough measure of the saddle's energy from the gas. RPBE has no dispersion term, so can put a state that dispersion binds, as it does a large adsorbed molecule, far too high. The methods' agreement is therefore also counted without it. A value “on a cluster” is a hybrid's on the slab, corrected to the named method on a cluster that is cut from it, and so isn't independent of that hybrid's."], "members": [{"member": "Ge, at the two atoms of one dimer (bare Ge and bare Ge)", "r²SCAN+rVV10": -0.94, "HSE06-D3(BJ)": -1.04, "rev-vdW-DF2": -0.82, "RPBE": 0.03, "ωB97M-V on a cluster": -1.0}, {"member": "Si, at the two atoms of one dimer (bare Si and bare Si)", "r²SCAN+rVV10": -0.77, "CCSD(T) on a cluster": -0.75, "HSE06-D3(BJ)": -0.91, "rev-vdW-DF2": -0.74, "RPBE": -0.13, "ωB97M-V on a cluster": -0.85}], "agreement": {"margin": 0.03, "all methods but RPBE and ωB97M-V on a cluster and CCSD(T) on a cluster": {"on_each_member's_sign": {"agree": 2, "disagree": 0}, "on_each_pair's_order": {"agree": 1, "disagree": 0}}, "all methods": {"on_each_member's_sign": {"agree": 1, "disagree": 0, "too_close_to_tell": 1}, "on_each_pair's_order": {"agree": 0, "disagree": 1}}, "HSE06-D3(BJ) against r²SCAN+rVV10": {"on_each_member's_sign": {"agree": 2, "disagree": 0}, "on_each_pair's_order": {"agree": 1, "disagree": 0}, "mean_difference": -0.12, "mean_absolute_difference_as_percent_of_the_mean_size": 14.0, "mean_absolute_difference_in_changes_between_members_as_percent_of_their_mean_size": 23.5}, "rev-vdW-DF2 against r²SCAN+rVV10": {"on_each_member's_sign": {"agree": 2, "disagree": 0}, "on_each_pair's_order": {"agree": 1, "disagree": 0}, "mean_difference": 0.075, "mean_absolute_difference_as_percent_of_the_mean_size": 8.8, "mean_absolute_difference_in_changes_between_members_as_percent_of_their_mean_size": 52.9}, "RPBE against r²SCAN+rVV10": {"on_each_member's_sign": {"agree": 1, "disagree": 0, "too_close_to_tell": 1}, "on_each_pair's_order": {"agree": 0, "disagree": 1}, "mean_difference": 0.805, "mean_absolute_difference_as_percent_of_the_mean_size": 94.2, "mean_absolute_difference_in_changes_between_members_as_percent_of_their_mean_size": 194.1}, "ωB97M-V on a cluster against r²SCAN+rVV10": {"on_each_member's_sign": {"agree": 2, "disagree": 0}, "on_each_pair's_order": {"agree": 1, "disagree": 0}, "mean_difference": -0.07, "mean_absolute_difference_as_percent_of_the_mean_size": 8.2, "mean_absolute_difference_in_changes_between_members_as_percent_of_their_mean_size": 11.8}}}, {"quantity": "the reaction energy, in eV", "methods_and_checks": ["Plane-wave PAW DFT on slabs in the DFT code, with no zero-point terms. A learned potential proposed the structures, r²SCAN+rVV10 converged them, and any other method is a single point on those. This sort of step missed our check against measurements. Against 3 measured activation energies of hydrides' and HCl's sticking on Si(001) and Ge(001), with zero-point terms added and the lowest of our mechanisms for each, r²SCAN+rVV10 was off by 0.33 eV on average (98% of their mean size), and too low in each. On the same structures the error was 0.26 eV (77%) in HSE06-D3(BJ), 0.21 eV (62%) in rev-vdW-DF2, 0.19 eV (57%) in RPBE. An apparent activation energy of sticking is only a rough measure of the saddle's energy from the gas. RPBE has no dispersion term, so can put a state that dispersion binds, as it does a large adsorbed molecule, far too high. The methods' agreement is therefore also counted without it. A value “on a cluster” is a hybrid's on the slab, corrected to the named method on a cluster that is cut from it, and so isn't independent of that hybrid's."], "members": [{"member": "Ge, at the two atoms of one dimer (bare Ge and bare Ge)", "r²SCAN+rVV10": -1.84, "HSE06-D3(BJ)": -1.92, "rev-vdW-DF2": -1.4, "RPBE": -0.83, "ωB97M-V on a cluster": -1.88}, {"member": "Si, at the two atoms of one dimer (bare Si and bare Si)", "r²SCAN+rVV10": -2.51, "CCSD(T) on a cluster": -2.51, "HSE06-D3(BJ)": -2.61, "rev-vdW-DF2": -2.29, "RPBE": -1.67, "ωB97M-V on a cluster": -2.55}], "agreement": {"margin": 0.03, "all methods but RPBE and ωB97M-V on a cluster and CCSD(T) on a cluster": {"on_each_member's_sign": {"agree": 2, "disagree": 0}, "on_each_pair's_order": {"agree": 1, "disagree": 0}}, "all methods": {"on_each_member's_sign": {"agree": 2, "disagree": 0}, "on_each_pair's_order": {"agree": 1, "disagree": 0}}, "HSE06-D3(BJ) against r²SCAN+rVV10": {"on_each_member's_sign": {"agree": 2, "disagree": 0}, "on_each_pair's_order": {"agree": 1, "disagree": 0}, "mean_difference": -0.09, "mean_absolute_difference_as_percent_of_the_mean_size": 4.1, "mean_absolute_difference_in_changes_between_members_as_percent_of_their_mean_size": 3.0}, "rev-vdW-DF2 against r²SCAN+rVV10": {"on_each_member's_sign": {"agree": 2, "disagree": 0}, "on_each_pair's_order": {"agree": 1, "disagree": 0}, "mean_difference": 0.33, "mean_absolute_difference_as_percent_of_the_mean_size": 15.2, "mean_absolute_difference_in_changes_between_members_as_percent_of_their_mean_size": 32.8}, "RPBE against r²SCAN+rVV10": {"on_each_member's_sign": {"agree": 2, "disagree": 0}, "on_each_pair's_order": {"agree": 1, "disagree": 0}, "mean_difference": 0.925, "mean_absolute_difference_as_percent_of_the_mean_size": 42.5, "mean_absolute_difference_in_changes_between_members_as_percent_of_their_mean_size": 25.4}, "ωB97M-V on a cluster against r²SCAN+rVV10": {"on_each_member's_sign": {"agree": 2, "disagree": 0}, "on_each_pair's_order": {"agree": 1, "disagree": 0}, "mean_difference": -0.04, "mean_absolute_difference_as_percent_of_the_mean_size": 1.8, "mean_absolute_difference_in_changes_between_members_as_percent_of_their_mean_size": 0.0}}}]}